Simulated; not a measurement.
{"formula": "ScNiSb", "space_group": "F-43m", "property": "point defect", "of": {"defect": "Se on Sb's site"}, "method": {"name": "HSE06 supercell at one k-point, with the atoms held where r²SCAN left them after a search in PBEsol, and corrected for its size", "program": "VASP 6.6.1, with our DFT code for the band gap and the permittivities, our DFT code for the step to the valence-band top, and pydefect 0.10.1 for the correction", "known_error": "Twenty donors' levels were 0.13 eV from measured ones on average, but the eight deeper than 0.1 eV were 0.3 off and the worst 1.2. Any check of this hybrid's levels against measurement, here or in the notes, used r²SCAN's step from the supercell's highest filled level to the valence-band top. None was repeated with the hybrid's own step, which is used here. That step is calculated in our DFT code, and is taken to be the same in VASP."}, "notes": ["Charges from +1 to −1 were calculated, in a supercell of 48 atoms whose images lie 10.5 Å apart. There, at one mean-value k-point, away from Γ, VASP relaxed ten defect structures with PBEsol, and then, with r²SCAN, the best at each charge that the defect held. A relaxation stops, often at its first step in the second functional, once it is predicted to gain under 4 meV more in the first or 8 meV in the second, and that gain is counted. One that runs out of steps may have up to 50 meV left. The size correction (after Kumagai and Oba) uses a static permittivity of 21.", "Only the nearest neighbours are listed, so longer bonds may be left out.", "A shallow level's depth isn't the hybrid's own, since the model takes its mass and permittivity from the study in r²SCAN."], "caution": "Some of these results are doubtful; see the notes after them.", "values": {"host_band_gap_eV": 0.39, "stable_charges": null, "transition_levels": [{"charges": "+1/0", "above_valence_band_eV": 0.37, "below_conduction_band_eV": 0.03, "kind": "shallow donor"}]}, "structure": {"cell": {"a": 6.077}, "sites": [["Sc", "4a", 0, 0, 0], ["Ni", "4c", 0.25, 0.25, 0.25], ["Sb", "4b", 0.5, 0.5, 0.5]], "relaxed_in": "r²SCAN", "starting_structure": "a calculated one from the Materials Project"}, "ground_state": {"method": "r²SCAN", "program": "our DFT code", "energy_above_hull_meV_per_atom": 0, "magnetic_order": "none"}, "notes_on_the_results": {"notes": ["VASP then ran HSE06 on two of the defect's structures and on the perfect cell, with the atoms held. Those are the states that were stable in r²SCAN or might become so, and the hybrid hasn't tested any other charge. The valence-band top is the perfect cell's highest level, moved by HSE06's own step from its k-point to the true top, and the gap of 0.4 eV is HSE06's by our DFT code. These values leave out spin–orbit coupling, which narrows the ground state's gap by 0.03 eV. The step from the perfect cell's highest filled level to the valence-band top is 0.60 eV, by two HSE06 runs in our DFT code on r²SCAN's structures: the perfect supercell at its one k-point, and the crystal's own cell on a k-mesh. Having only one k-point shifts that level, usually downwards through the exact exchange, and counting the step from it cancels that error.", "The level (+1/0) is shallow: no deeper state of its electron was found, and a hydrogen-like model with a calculated band mass of 0.8 free-electron masses binds it by roughly 0.025 eV.", "Counting from the valence-band top, the study from r²SCAN's energies, in the same gap, has (+1/0) shallow, about 0.025 eV from the conduction-band bottom by a hydrogen-like model.", "At a charge of +1, it has 4 Ni at 2.60 Å and 6 Sc at 3.03 Å, where Sb had 4 Ni at 2.63 Å and 6 Sc at 3.04 Å.", "In HSE06 some of the charge is in a band at a charge of 0, so that state is left out.", "This method can miss carriers that trap themselves on low-spin Co in its oxides, so it may miss one on Ni here, and a shallow level may in truth be deep. At a charge of −1 the extra electrons spread widely from each of the search's usual starting structures that settled in PBEsol, whose conduction band lies too low. So four distorted starting structures were relaxed again at a k-point where that band lies 0.49 eV higher. None gave a settled structure with those electrons localised in the gap. A DX centre isn't ruled out.", "These further numbers aren't settled. A state at a charge of 0 isn't counted, since some of the charge is in a band. If it is counted, then by HSE06's own states, at +1 and 0, (+1/0) lies 0.18 eV below the conduction-band bottom. The energy of so spread an electron depends on the cell. At its one k-point, the perfect crystal's lowest empty level lies 0.08 eV above the conduction-band bottom, and the electron gains up to 0.15 eV by exchange with itself.", "This study doesn't settle the stable charges, so no value is given for them.", "The remaining notes are on the crystal's structure and ground state.", "Without spin–orbit coupling, a narrow gap in r²SCAN of a compound of Sb, Te, Hg or Tl can be too wide as well as too narrow."]}, "run_times": {"this_property": ["Our DFT code, r²SCAN single point (3 atoms, 6×6×6 k-mesh): 3 s on 4 vCPUs (Intel Xeon Platinum 8488C).", "Our DFT code, HSE06 single point with band energies (3 atoms, 7×7×7 k-mesh, bands at 2 k-points): 16 s on 16 vCPUs (AMD EPYC).", "Our DFT code, r²SCAN single point with band energies (3 atoms, 7×7×7 k-mesh, bands at 4 k-points): 9 s on 4 vCPUs (AMD EPYC).", "Our DFT code, r²SCAN DFPT Γ-point phonons, permittivity and Born charges with their ground state (3 atoms, 7×7×7 k-mesh, further k-points of its own for the field's response): 14 s on 4 vCPUs (AMD EPYC).", "pydefect, finite-size charge corrections, 10 runs: 2 to 3 s each on 4 vCPUs, summing to 22 s.", "Our DFT code, HSE06 single point of the perfect supercell for the step to the valence-band top (48 atoms, 1 k-point): 37 s on 16 vCPUs (Intel Xeon).", "Our DFT code, HSE06 single point with band edges for the step to the valence-band top (3 atoms, 392 k-points): 22 s on 16 vCPUs (Intel Xeon).", "Its runs, timed or not, include those on the perfect crystal, and the semilocal search for the defect's structures."]}}